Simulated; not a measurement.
{"formula": "Cr2RhC", "space_group": "R3m", "property": "relaxed structure and formation energy", "method": {"name": "r²SCAN", "program": "dft", "known_error": "On magnetic metals in our tests, it missed measured formation enthalpies by 0.08 eV per atom and volumes by 2% on average. Its competing phases and elements may have used any of our builds. Put on one zero, their energies agreed within 0.13 meV per atom in nine of ten, but about one magnetic run in fifty ended in another state."}, "notes": ["A learned potential took the relaxation's first steps, and DFT finished it. No distortion of lower symmetry was looked for, except any that an order of spins or orbitals brings, so the crystal may be unstable against one.", "The hull is built from a list of measured and predicted phases of these elements, in the same method. Most of those were relaxed by a learned potential and then loosely by DFT, which in a few left the potential's cell as it was.", "In our tests the cohesive energies of 22 transition metals missed by 0.4 eV per atom on average, and a compound carries its elements' errors in proportion.", "The states at the Fermi level are averaged over about 0.1 eV.", "A label such as Cr1 counts that element's sites, in the structure's order.", "Our list of phases has no other structure of this formula, so none was compared.", "r²SCAN puts the magnetic metals Cr, Fe and Co too low in energy beside many of their compounds, so one that has been made can seem unstable, most of all where that element is among its competing phases. In our tests, the formation energies of CoSb, Co₂P, Zr₂Co, HfCo₂, FeGe, FeSi and Cr₃Si lay about 0.1 to 0.2 eV per atom above measured ones, but those of Pt's alloys with Cr or Fe (CrPt₃, FePt, FePt₃ and Fe₃Pt) lay about as far below.", "r²SCAN can give a metal moments that are too large, or that the real one lacks, and can choose the wrong order."], "caution": "Some of these results are doubtful; see the notes after them.", "values": {"formation_energy_eV_per_atom": -0.006, "energy_above_hull_meV_per_atom": 71, "cohesive_energy_eV_per_atom": 5.01, "band_gap_eV": 0.0, "states_at_fermi_level_per_eV_per_atom": 0.82, "unenhanced_sommerfeld_coefficient_mJ_per_K2_per_mol_of_atoms": 1.93, "density_g_per_cm3": 8.31, "volume_Å3_per_atom": 10.94, "magnetic_order": "antiferromagnetic", "kind_of_order_is_decided_in_this_method": true, "net_moment_μB_per_formula_unit": 0.0, "dimensions_of_bonding": 3, "is_polar": true, "nearest_neighbours_Å": {"Cr–C": 1.96, "Cr–Rh": 2.63}, "neighbours": {"Cr1": "3 C at 2.00 Å, 3 Rh at 2.65 Å and 9 Cr (6 at 2.79 and 3 at 2.80 Å)", "Cr2": "3 C at 1.96 Å, 3 Rh at 2.63 Å and 9 Cr (6 at 2.79 and 3 at 2.80 Å)", "Rh": "6 Cr (3 at 2.63 and 3 at 2.65 Å) and 6 Rh at 2.79 Å", "C": "6 Cr (3 at 1.96 and 3 at 2.00 Å) [CCr₆ octahedron]"}, "lowest_mixture_of_other_formulas": [{"formula": "CrRh", "space_group": "P4/mmm", "share_of_atoms": 0.5, "formation_energy_eV_per_atom": -0.15, "structure_is_by_analogy": true}, {"formula": "Cr3C2", "space_group": "Pnma", "share_of_atoms": 0.417, "formation_energy_eV_per_atom": -0.004, "structure_is_from": "the Materials Project"}, {"formula": "C", "share_of_atoms": 0.083}], "energy_above_that_mixture_meV_per_atom": 71}, "structure": {"cell": {"a": 2.795, "c": 19.411}, "sites": [["Cr", "3a", 0, 0, 0], ["Cr", "3a", 0, 0, 0.2155], ["Rh", "3a", 0, 0, 0.442], ["C", "3a", 0, 0, 0.6059]], "relaxed_in": "r²SCAN", "before_relaxation": {"source": "a calculated one from the Alexandria database", "space_group": "R3m", "cell": {"a": 2.804, "c": 19.249}, "sites": [["Cr", "3a", 0, 0, 0], ["Cr", "3a", 0, 0, 0.2203], ["Rh", "3a", 0, 0, 0.4435], ["C", "3a", 0, 0, 0.609]]}}, "notes_on_the_results": {"notes": ["Through its 3 C, each Cr shares edges with 3 Cr, and corners with 9 Cr (Cr–C–Cr 89 to 178°). That count leaves out Rh.", "The formation energy is relative to antiferromagnetic bcc Cr, fcc Rh and graphite.", "In its magnetic order, a distortion shifts atoms by up to 0.04 Å, which is averaged out in the structure that is given."]}, "run_times": {"relaxation_and_ground_state": ["The learned potential PET-OMat, first guess at the structure, which DFT may not use (4 atoms): 11 s on 4 vCPUs (AMD EPYC).", "r²SCAN single point, 12 runs: from 6 s (4 atoms, 1,152 k-points, light settings) to 20 s (8 atoms, 529 k-points, spin-polarised, light settings) on 4 vCPUs, summing to 2.4 min.", "r²SCAN single point, 14 runs (spin-polarised): from 10 s (8 atoms, 484 k-points, light settings) to 96 s (16 atoms, 288 k-points, light settings) on 16 vCPUs, summing to 6.7 min.", "r²SCAN relaxation, 3 runs (4 atoms, spin-polarised): from 24 s (1,024 k-points, 6 steps) to 46 s (1,024 k-points, 13 steps) on 4 vCPUs (AMD EPYC), summing to 1.9 min.", "r²SCAN relaxation, 6 runs (spin-polarised): from 29 s (4 atoms, 6,125 k-points, 6 steps) to 46 s (8 atoms, 432 k-points, 13 steps) on 16 vCPUs (AMD EPYC), summing to 3.5 min.", "r²SCAN single point with band energies (8 atoms, 3,136 k-points, bands at 659 k-points, spin-polarised): 62 s on 16 vCPUs (AMD EPYC).", "Together these used 3.3 vCPU-hours."]}}